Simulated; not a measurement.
{"formula": "C11H13N3O9Zn", "space_group": "P-1", "property": "band gap", "method": {"name": "HSE06, without phonons or spin–orbit coupling, but for the values that name the coupling", "program": "dft", "known_error": "In our tests on crystals other than halides to which it gave 4 to 6 eV, HSE06 missed 14 measured band gaps by 0.4 eV on average, nearly always too narrow, and 28 edges of absorption by as much, either way."}, "notes": ["HSE06's band edges were sought on its k-mesh, at points where the ground state's bands lie at or near their edges, and where its own levels pointed to a narrower gap. So a place that symmetry doesn't fix is usually taken from those bands, and is only rough.", "Coordinates of k are in the reciprocal axes of the conventional cell."], "values": {"band_gap_eV": 4.63, "gap_type": "indirect", "valence_top_at": "near k = (0.33, 0.25, 0.5)", "conduction_bottom_at": "zone-boundary point k = (0, 0, 0.5)", "least_direct_gap_eV": 4.74, "least_direct_gap_at": "near k = (0.33, 0.25, 0.5)", "band_gap_with_spin_orbit_eV": 4.63}, "structure": {"cell": {"a": 7.397, "b": 9.653, "c": 10.677, "alpha": 83, "beta": 74.62, "gamma": 71.84}, "sites": [["N", "2i", 0.0704, 0.416, 0.3218], ["N", "2i", 0.1715, 0.351, 0.4123], ["N", "2i", 0.3787, 0.422, 0.2541], ["H", "2i", 0.1205, 0.836, 0.4829], ["H", "2i", 0.1114, 0.9886, 0.1989], ["H", "2i", 0.1031, 0.2987, 0.4923], ["H", "2i", 0.1023, 0.0357, 0.5848], ["H", "2i", 0.1141, 0.2629, 0.8521], ["H", "2i", 0.1645, 0.7778, 0.3447], ["H", "2i", 0.1668, 0.5154, 0.1391], ["H", "2i", 0.1756, 0.5251, 0.6832], ["H", "2i", 0.1915, 0.8844, 0.6553], ["H", "2i", 0.3314, 0.3693, 0.6784], ["H", "2i", 0.3621, 0.9794, 0.446], ["H", "2i", 0.4665, 0.3084, 0.4249], ["H", "2i", 0.4716, 0.1634, 0.1548], ["Zn", "2i", 0.3909, 0.5152, 0.8461], ["C", "2i", 0.0843, 0.7505, 0.8963], ["C", "2i", 0.0925, 0.1378, 0.0332], ["C", "2i", 0.1715, 0.0067, 0.0963], ["C", "2i", 0.1741, 0.161, 0.9018], ["C", "2i", 0.1998, 0.4583, 0.2276], ["C", "2i", 0.3267, 0.8972, 0.0284], ["C", "2i", 0.3322, 0.0539, 0.834], ["C", "2i", 0.3559, 0.3545, 0.3711], ["C", "2i", 0.408, 0.7572, 0.0987], ["C", "2i", 0.407, 0.921, 0.8972], ["C", "2i", 0.4199, 0.086, 0.6959], ["O", "2i", 0.0611, 0.8006, 0.4257], ["O", "2i", 0.1485, 0.6323, 0.9602], ["O", "2i", 0.1677, 0.7737, 0.7814], ["O", "2i", 0.201, 0.9387, 0.5702], ["O", "2i", 0.3086, 0.4718, 0.6948], ["O", "2i", 0.3573, 0.7472, 0.2199], ["O", "2i", 0.3513, 0.1984, 0.6355], ["O", "2i", 0.4215, 0.016, 0.3574], ["O", "2i", 0.4684, 0.348, 0.9687]], "relaxed_in": "r²SCAN+rVV10", "starting_structure": "a measured one from the Crystallography Open Database"}, "ground_state": {"method": "r²SCAN+rVV10", "program": "dft", "energy_above_hull_meV_per_atom": 154, "band_gap_eV": 3.67, "magnetic_order": "none"}, "notes_on_the_results": {"notes": ["Spin–orbit coupling doesn't change the gap in r²SCAN on this structure, and so is taken not to change HSE06's.", "The remaining notes are on the crystal's structure and ground state.", "Its volume ends 6% smaller than in the measured structure from which it began. The calculation leaves out thermal and zero-point expansion."]}, "run_times": {"this_property": ["HSE06 single point with band energies (74 atoms, 12 k-points, bands at 6 k-points): 34 s on 32 vCPUs (AMD EPYC).", "r²SCAN single point, 2 runs (74 atoms): 10 s (18 k-points) and 29 s (60 k-points) on 16 vCPUs (AMD EPYC).", "r²SCAN single point with band energies, 2 runs (74 atoms, 18 k-points): 25 s (bands at 38 k-points) and 49 s (bands at 96 k-points) on 16 vCPUs (AMD EPYC).", "r²SCAN+SOC single point with band energies (74 atoms, 18 k-points, with a search for the band edges over many further k-points): 39 s on 16 vCPUs (AMD EPYC).", "Together these used 59 vCPU-minutes.", "Of these, the runs added for a study of the band edges with spin–orbit coupling (methods run: r²SCAN, r²SCAN+SOC) used 41 vCPU-minutes.", "A calculation may also rest on runs that weren't added for it."]}}